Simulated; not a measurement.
{"formula": "Hf2Co12P7", "space_group": "P-6", "property": "surface energy and work function", "of": {"face": "(1 0 -1 0)", "terminations": ["Co, with P at 0.12 Å, Co at 0.24 Å and Co at 0.53 Å beneath it as cut", "Co, with P at 0.15 Å and Hf at 0.44 Å beneath it as cut"]}, "method": {"name": "r²SCAN on a slab", "program": "dft", "known_error": "In our r²SCAN tests on four faces of Fe and Ni, work functions were 0.25 to 1.0 eV too low, and Fe's mean surface energy matched measurement; other magnets' are untested."}, "notes": ["The slab was started in the crystal's magnetic order, and no other was tried at the face.", "The surface stress is rough: in our test on one face of a metal, it went from 0.8 to 1.9 N/m with the mesh and the thickness.", "The moments are sizes, for each element's outermost atoms, however deep those lie. Each is within a sphere whose radius is about 0.4 of its atom's shortest bond, so a change in that bond at the face changes the value by that alone.", "The cut breaks 22.5 Co–Co (2.58 to 2.65 Å), 19.3 Co–P (2.11 to 2.41 Å), 16.1 Hf–Co (2.84 to 3.31 Å) and 6.4 Hf–P (2.74 Å) bonds per nm², for the two new faces together.", "The slab's two sides differ, so its energy and stress are their means, and any pair of numbers is in the order of the terminations.", "The slab is bare and stoichiometric. A learned potential (PET-OMat) chose its cut and starting positions, from which r²SCAN relaxed it, with its middle held. A reconstruction may have been missed, and no other thickness was tried.", "The values leave out spin–orbit coupling.", "The remaining notes are on the crystal's structure and ground state.", "r²SCAN can give a metal moments that are too large, or that the real one lacks, and can choose the wrong order."], "structure": {"cell": {"a": 8.827, "c": 3.527}, "sites": [["Hf", "1a", 0, 0, 0], ["Hf", "1d", "1/3", "2/3", 0.5], ["Co", "3j", 0.1039, 0.3968, 0], ["Co", "3j", 0.3915, 0.2137, 0], ["Co", "3k", 0.0508, 0.7712, 0.5], ["Co", "3k", 0.5338, 0.099, 0.5], ["P", "1e", "2/3", "1/3", 0], ["P", "3j", 0.0785, 0.6278, 0], ["P", "3k", 0.2576, 0.0421, 0.5]], "relaxed_in": "r²SCAN", "starting_structure": "a calculated one from the Materials Cloud three-dimensional crystals database, as copied in the data set Massive Atomic Diversity", "slab": {"atoms": 42, "thickness_A": 15.3, "surface_cell": {"a": 3.53, "b": 8.83, "gamma": 90.0}}}, "values": {"mean_surface_energy_J_per_m2": 2.05, "work_function_eV": [4.75, 4.31], "mean_tensile_surface_stress_averaged_over_directions_N_per_m": 1.1, "outer_atoms_move_out_from_slab_middle_A": [{"Co": -0.29}, {"Co": -0.14}], "moment_within_spheres_of_topmost_atoms_μB": [{"Co": 1.43}, {"Co": 1.05}], "their_moment_within_spheres_in_the_crystal_μB": [{"Co": 1.24}, {"Co": 0.48}]}, "ground_state": {"method": "r²SCAN", "program": "dft", "energy_above_hull_meV_per_atom": 0, "magnetic_order": "ferromagnetic"}, "run_times": {"this_property": ["The learned potential PET-OMat, first guess at the structure, which DFT may not use (21 atoms): 11 s on 4 vCPUs (AMD EPYC).", "The learned potential PET-OMat, screening and relaxations of candidate slabs, 3 runs (at most 96 atoms): from 44 s (1 face) to 2.5 min (8 faces) on 16 vCPUs, summing to 4.0 min.", "r²SCAN relaxation in a fixed cell, 4 runs (spin-polarised, cell with vacuum): from 3.3 min (42 atoms, 55 k-points, 6 steps) to 11 min (63 atoms, 33 k-points, 9 steps) on 16 vCPUs (AMD EPYC), summing to 28 min.", "r²SCAN single point, 7 runs (spin-polarised): from 56 s (21 atoms, 931 k-points) to 8.8 min (63 atoms, 64 k-points, cell with vacuum) on 16 vCPUs (AMD EPYC), summing to 31 min.", "Together these used 17 vCPU-hours.", "These runs were for 4 cuts of its faces together."]}}